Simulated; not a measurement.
{"formula": "AgBiOSe", "space_group": "P4/nmm", "property": "relaxed structure and formation energy", "method": {"name": "r²SCAN", "program": "dft", "known_error": "On compounds other than oxides and halides in our tests, it missed measured formation enthalpies by 0.06 eV per atom and volumes by 1.6% on average. Its competing phases and elements may have used any of our builds. Put on one zero, their energies agreed within 0.13 meV per atom in nine of ten, but about one magnetic run in fifty ended in another state."}, "notes": ["A learned potential took the relaxation's first steps, and DFT finished it. No distortion of lower symmetry was looked for, except any that an order of spins or orbitals brings, so the crystal may be unstable against one.", "The values with spin–orbit coupling rest on a further run, with no atom moved. All the others leave it out. In our tests on four compounds of Pb, formation energies lay 0.12 eV per atom below measured enthalpies on average without the coupling, and 0.03 below with it.", "The hull is built from a list of measured and predicted phases of these elements, in the same method. Most of those were relaxed by a learned potential and then loosely by DFT, which in a few left the potential's cell as it was.", "In our tests the cohesive energies of 22 transition metals missed by 0.4 eV per atom on average, and a compound carries its elements' errors in proportion.", "Without spin–orbit coupling, which lowers free atoms of Tl, Pb, Bi and Po, the cohesive energy is too high.", "The formation energy is relative to fcc Ag, rhombohedral Bi, O₂ molecules and trigonal Se.", "Our list of phases has no other structure of this formula, so none was compared.", "Its two gaps alone don't show whether spin–orbit coupling has inverted the bands.", "r²SCAN puts Cu's and Ag's filled d levels too high, so such a compound's gap is typically 0.6 to 1.1 eV too narrow, and can close.", "With spin–orbit coupling a gap in r²SCAN is usually too narrow, unless the bands are inverted, so it needn't be nearer the real one than the gap without."], "values": {"formation_energy_eV_per_atom": -0.713, "energy_above_hull_meV_per_atom": 0, "cohesive_energy_eV_per_atom": 3.34, "band_gap_eV": 0.75, "gap_is_direct": false, "least_direct_gap_eV": 0.95, "density_g_per_cm3": 8.96, "volume_Å3_per_atom": 19.07, "magnetic_order": "none", "formation_energy_with_spin_orbit_eV_per_atom": -0.603, "band_gap_with_spin_orbit_eV": 0.54, "least_direct_gap_with_spin_orbit_eV": 0.64, "dimensions_of_bonding": 3, "is_polar": false, "nearest_neighbours_Å": {"Bi–O": 2.34, "Ag–Se": 2.78}, "neighbours": {"Ag": "4 Se at 2.78 Å and 4 Ag at 2.82 Å [AgSe₄ tetrahedron, angles 92 to 119°]", "Bi": "4 O at 2.34 Å and 4 Se at 3.26 Å", "O": "4 Bi at 2.34 Å", "Se": "4 Ag at 2.78 Å and 4 Bi at 3.26 Å"}, "shortest_distances_of_other_pairs_Å": {"Bi–Bi": 3.74}, "lowest_mixture_of_other_formulas": [{"formula": "Bi2O2Se", "space_group": "I4/mmm", "share_of_atoms": 0.625, "formation_energy_eV_per_atom": -1.048, "structure_is_from": "the Materials Project"}, {"formula": "Ag2Se", "space_group": "P2_12_12_1", "share_of_atoms": 0.375, "formation_energy_eV_per_atom": -0.132, "structure_is_from": "the Materials Project"}], "energy_above_that_mixture_meV_per_atom": -8}, "measured": ["Measured: band gap 0.96 eV (powder, optical characterization).", "Measured: band gap 0.95 eV (powder, diffuse reflectance)."], "structure": {"origin_choice": 2, "cell": {"a": 3.992, "c": 9.575}, "sites": [["Ag", "2a", 0.75, 0.25, 0], ["Bi", "2c", 0.25, 0.25, 0.3716], ["O", "2b", 0.75, 0.25, 0.5], ["Se", "2c", 0.25, 0.25, 0.7982]], "relaxed_in": "r²SCAN", "before_relaxation": {"source": "a calculated one, made by putting other elements into a structure from the Materials Project or the Crystallography Open Database and relaxing it with the learned potential PET-OMat", "space_group": "P4/nmm", "origin_choice": 2, "cell": {"a": 4.036, "c": 9.596}, "sites": [["Ag", "2a", 0.75, 0.25, 0], ["Bi", "2c", 0.25, 0.25, 0.3708], ["O", "2b", 0.75, 0.25, 0.5], ["Se", "2c", 0.25, 0.25, 0.7994]]}}, "notes_on_the_results": {"notes": ["Through its 4 Se, Ag shares edges with 4 Ag and 4 Bi, and corners with 4 Ag (Ag–Se–Ag 92°) and 8 Bi. Through its 4 O and 4 Se, Bi shares faces with 4 Bi, edges with 4 Ag and 4 Bi, and corners with 8 Ag and 4 Bi.", "The strongest bonds, judged by their lengths, form layers, but the longer bonds between those, of which the shortest is Bi–Se at 3.26 Å, add up to enough for the network to count as three-dimensional.", "The relaxed crystal is itself among the listed phases, one from Alexandria.", "No moments survive from a start with parallel spins.", "The band gap is indirect, from a point near k = (0.18, 0.18, 0) to Z. The least direct gap lies at Z. Here k is in the reciprocal axes of the conventional cell."]}, "run_times": {"relaxation_and_ground_state": ["The learned potential PET-MAD, first guess at the structure, which DFT may not use (8 atoms): 10 s on 4 vCPUs (Intel Xeon).", "r²SCAN single point, 3 runs (8 atoms): from 8 s (100 k-points) to 14 s (256 k-points) on 4 vCPUs (AMD EPYC), summing to 34 s.", "r²SCAN relaxation, 2 runs (8 atoms): 19 s (147 k-points, 6 steps) and 24 s (256 k-points, 5 steps) on 4 vCPUs (AMD EPYC).", "r²SCAN single point with band energies, 2 runs (8 atoms, 144 k-points): 11 s (bands at 24 k-points) and 20 s (bands at 103 k-points) on 4 vCPUs (AMD EPYC).", "r²SCAN+SOC single point with band energies (8 atoms, 100 k-points, bands at 12 k-points): 20 s on 4 vCPUs (AMD EPYC).", "r²SCAN+SOC single point with band energies (8 atoms, 100 k-points, with a search for the band edges over many further k-points): 9 s on 16 vCPUs (AMD EPYC).", "Together these used 12 vCPU-minutes."]}}